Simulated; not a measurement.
{"formula": "Ba2Ag2SeS2", "space_group": "C2/m", "property": "relaxed structure and formation energy", "method": {"name": "r²SCAN+rVV10", "program": "dft", "known_error": "On compounds with a large volume per atom in our tests, it missed measured formation enthalpies by 0.06 eV per atom and volumes by 1.7% on average. Its competing phases and elements may have used one too. Put on one zero, their energies agreed within 0.13 meV per atom in nine of ten, but about one magnetic run in fifty ended in another state."}, "notes": ["A learned potential took the relaxation's first steps, and DFT finished it. No distortion of lower symmetry was looked for, except any that an order of spins or orbitals brings, so the crystal may be unstable against one.", "The hull is built from a list of measured and predicted phases of these elements, in the same method. Most of those were relaxed by a learned potential and then loosely by DFT, which in a few left the potential's cell as it was.", "In our tests the cohesive energies of 22 transition metals missed by 0.4 eV per atom on average, and a compound carries its elements' errors in proportion.", "The formation energy is relative to fcc Ag, bcc Ba, trigonal Se and orthorhombic S₈.", "Our list of phases has no other structure of this formula, so none was compared.", "r²SCAN+rVV10 puts Cu's and Ag's filled d levels too high, so such a compound's gap is typically 0.6 to 1.1 eV too narrow, and can close."], "structure": {"cell": {"a": 14.774, "b": 4.441, "c": 6.268, "beta": 107.67}, "sites": [["Ag", "4i", 0.0912, 0, 0.6856], ["Ba", "4i", 0.3402, 0, 0.8073], ["Se", "2a", 0, 0, 0], ["S", "4i", 0.3249, 0, 0.3039]], "relaxed_in": "r²SCAN+rVV10", "before_relaxation": {"source": "a calculated one from the Alexandria database", "space_group": "C2/m", "cell": {"a": 15.064, "b": 4.481, "c": 6.353, "beta": 106.93}, "sites": [["Ag", "4i", 0.0955, 0, 0.6954], ["Ba", "4i", 0.3414, 0, 0.8062], ["Se", "2a", 0, 0, 0], ["S", "4i", 0.3223, 0, 0.3012]]}}, "values": {"formation_energy_eV_per_atom": -1.402, "energy_above_hull_meV_per_atom": 53, "cohesive_energy_eV_per_atom": 4.21, "band_gap_eV": 1.38, "gap_is_direct": false, "least_direct_gap_eV": 1.51, "density_g_per_cm3": 5.37, "volume_Å3_per_atom": 27.99, "magnetic_order": "none", "dimensions_of_bonding": 3, "is_polar": false, "nearest_neighbours_Å": {"Ag–S": 2.53, "Ag–Se": 2.7, "Ba–S": 3.09}, "neighbours": {"Ag": "2 S at 2.53 Å, 1 Se at 2.70 Å and 1 Ag at 2.98 Å [AgS₂Se, with angles of 109 and 122°]", "Ba": "4 S (1 at 3.09, 1 at 3.19 and 2 at 3.21 Å) and 2 Se at 3.20 Å [BaS₄Se₂ octahedron, angles 84 to 102°]", "Se": "2 Ag at 2.70 Å (180° apart) and 4 Ba at 3.20 Å", "S": "2 Ag at 2.53 Å (122° apart) and 4 Ba (1 at 3.09, 1 at 3.19 and 2 at 3.21 Å)"}, "shortest_distances_of_other_pairs_Å": {"Ag–Ba": 3.52}, "lowest_mixture_of_other_formulas": [{"formula": "BaAg2S2", "space_group": "R-3", "share_of_atoms": 0.357, "formation_energy_eV_per_atom": -1.068, "structure_is_from": "our own calculations"}, {"formula": "BaAg2Se2", "space_group": "Pnma", "share_of_atoms": 0.357, "formation_energy_eV_per_atom": -1.047, "structure_is_by_analogy": true}, {"formula": "BaS", "space_group": "Fm-3m", "share_of_atoms": 0.286, "formation_energy_eV_per_atom": -2.448, "structure_is_from": "the Materials Project"}], "energy_above_that_mixture_meV_per_atom": 53}, "notes_on_the_results": {"notes": ["Through its 1 Se and 2 S, Ag shares edges with 3 Ba, and corners with 3 Ag (Ag–S/Se–Ag 122 to 180°) and 6 Ba. Through its 2 Se and 4 S, Ba shares edges with 3 Ag and 7 Ba, and corners with 6 Ag and 4 Ba (Ba–S/Se–Ba 172 to 180°).", "The BaAg₂S₂ in the mixture lies 15 meV per atom below a measured form, which is in space group P-3m1 (COD 1509711).", "No moments survive from a start with parallel spins.", "The band gap is indirect, from the zone-boundary point k = (0, 0, 0.5) to Γ. The least direct gap lies at Γ. Here k is in the reciprocal axes of the conventional cell."]}, "run_times": {"relaxation_and_ground_state": ["The learned potential PET-MAD, first guess at the structure, which DFT may not use (7 atoms): 13 s on 4 vCPUs (AMD EPYC).", "r²SCAN+rVV10 single point, 2 runs (7 atoms): 10 s (48 k-points, spin-polarised) and 15 s (200 k-points) on 4 vCPUs (AMD EPYC).", "r²SCAN+rVV10 relaxation (7 atoms, 48 k-points, 5 steps): 11 s on 4 vCPUs (AMD EPYC).", "r²SCAN+rVV10 single point with band energies (7 atoms, 48 k-points, bands at 125 k-points): 15 s on 16 vCPUs (AMD EPYC).", "r²SCAN+rVV10 single point with band energies (7 atoms, 48 k-points, bands at 20 k-points): 12 s on 4 vCPUs (AMD EPYC).", "Together these used 8.1 vCPU-minutes."]}}